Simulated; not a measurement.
{"property": "adsorption energy", "adsorbate": "SiMe3(NMe2)", "adsorbate_name": "(dimethylamino)trimethylsilane", "adsorbate_formula": "C5H15NSi", "surface": "bare Pt(111)", "series": ["Adsorption of trimethylsilyl compounds, Me3SiX, on bare Pt(111), changing the group X", "Adsorption of SiMe3(NMe2) on the close-packed faces of bare metals, changing the metal"], "definition": "The energy of the slab with one adsorbate, less those of the relaxed clean slab and the free adsorbate, so that a negative one means binding. It has no zero-point, thermal or spin–orbit term.", "method": "Plane-wave PAW DFT, with a dipole correction and Gaussian smearing of 0.2 eV, extrapolated to none. r²SCAN+rVV10 relaxed the slabs at a cutoff of 570 eV with a Γ-centred 3×3 mesh. rev-vdW-DF2 and vdW-DF2 each relaxed the lowest structure and its references again, with no search of its own (so a looser form may be lower in it) and with the slab scaled to its own lattice, at 510 eV (570 for vdW-DF2). The free adsorbate is in a box, at Γ with 0.01 eV of smearing, relaxed from a conformer that the learned potential OrbMol chose. The DFT code's cutoffs are the middle of a smooth edge, and its single points have its search for lower electronic states. The slab's runs have no spin.", "slab": "The slab was cut from the bulk crystal, with 4 atomic layers. The lowest 2 are held at the bulk's places. Its cell has 64 Pt, and one adsorbate on one side, which is 0.94 per nm².", "search": "The learned potential PET-MAD with D3 and another learned potential proposed poses from 240 starts and 48 further moves. DFT took a few steps in 9 trials, and went on to relax 4. The search was for the whole molecule, and didn't look for its reactions, whose products may lie much lower. Starts were put in contact, so a barrier may lie between the gas and a structure here.", "known_errors": "Against 16 measured energies of NH₃ and small organic molecules on Cu, Ag, Au and Pt, r²SCAN+rVV10 failed our check. It missed them by 0.22 eV on average (31% of their mean), always binding too strongly, and changes between like cases by 0.22 eV (42%). The other methods' errors in the energies were 11% in rev-vdW-DF2, 34% in vdW-DF2 and 55% in RPBE (4 cases). None of those adsorbates had Si. Against the RPA on its own structures, on Cu, Ru, Mo and TiN, r²SCAN+rVV10 bound molecules more strongly by 0.42 eV on average (44%, in 38 cases), and atoms and radicals by 0.45 eV (12%, in 17). rev-vdW-DF2 did so by 21% and 13%. In 70 random cases, two searches that were at least as thorough as this one differed by over 0.05 eV in five (by up to 1.2 eV, or about 50%), and in a sixth only one of them found a minimum with the molecule whole. So a lower structure is missed in a few per cent or more. In 25 cases, 1.3 to 2 times the area moved the energy by 0.02 eV on average (1%), and 0.19 at most. On ten metallic faces two more held layers moved CO's and O's energies by 0.06 eV on average (2%), and by 0.13 at most.", "notes": ["The energies here count from the unsheared slab, with the crystal's own stacking."], "adsorption_energy_eV": {"r²SCAN+rVV10": -1.55, "rev-vdW-DF2": -1.24, "vdW-DF2": -0.89}, "agreement": "The 3 functionals agree on the sign. They span 0.66 eV, or 43% of r²SCAN+rVV10's value.", "log10_of_the_desorption_rate_per_s": {"about": "Only an estimate, which takes the binding energy for the barrier. Its prefactor of 1e16 per second is assumed, and could be off by two or three powers of ten. Each 0.1 eV of error in the energy is about another, and r²SCAN+rVV10 mostly binds too strongly, so the true rate is probably higher, and may lie outside the range. A reaction may come first.", "150 °C": {"r²SCAN+rVV10": -2, "range_over_the_functionals": [-2, 5]}, "300 °C": {"r²SCAN+rVV10": 2, "range_over_the_functionals": [2, 8]}}, "in_r²SCAN+rVV10": {"geometry": {"about": "A bond here is a distance within 0.4 Å of the sum of two covalent radii, or 0.3 Å with H.", "binding": "Its N is bonded to 1 Pt of the surface.", "bonds_to_the_surface": {"adsorbate N (which had bonds to 2 C and 1 Si) to surface Pt": {"ang": [2.24], "bond_index_ICOBI": [0.34]}}, "height_of_its_lowest_N_over_the_outermost_Pt_ang": 2.46, "its_most_changed_bonds_free_and_adsorbed_ang": {"Si–N": [[1.735, 1.848]], "C–N": [[1.449, 1.486], [1.449, 1.486]], "Si–C": [[1.869, 1.854], [1.869, 1.854], [1.877, 1.877]]}, "angles_free_and_adsorbed_deg": {"at its bonded N": [[111.6, 120.0, 120.1], [107.1, 107.5, 107.9]]}, "largest_move_in_the_slab_but_for_H_ang": {"Pt": 0.25}, "shortest_distance_to_its_periodic_images_ang": 5.47}, "parts_of_the_energy_eV": {"straining_the_slab": 0.18, "straining_the_adsorbate": 0.37, "between_its_periodic_images_without_the_slab": -0.01, "joining_the_two_in_those_shapes": -2.09}, "rVV10's_term_within_the_whole_eV": -0.77, "bader_charges_e": {"net_on_the_adsorbate's_atoms": 0.26, "at_its_closest_bonds_before_and_after": {"adsorbate N (which had bonds to 2 C and 1 Si)": [-1.51, -1.31], "surface Pt": [-0.05, 0.11]}}, "dipole_of_the_free_adsorbate_debye": 0.21, "work_function_clean_and_covered_eV": [5.82, 4.21], "d_band_centre_of_the_clean_site_from_the_fermi_level_eV": {"Pt": -2.36}, "other_relaxed_structures": [{"binding": "2 of its H are each bonded to 1 Pt of the surface.", "closest_bonds": ["adsorbate H (which had bonds to 1 C) to surface Pt, 1.90 Å", "adsorbate H (which had bonds to 1 C) to surface Pt, 1.94 Å"], "energy_from_the_same_zero_eV": -1.29}], "structure": {"about": "In Å, from the slab's nearest atom, with z along the outward normal.", "cell_ang": [[11.102, 0.0, 0.0], [-5.551, 9.615, 0.0], [0.0, 0.0, 28.0]], "adsorbate": ["Si 0.06 -1.31 3.24", "C -1.54 -2.24 3.07", "H -1.83 -2.42 2.02", "H -1.41 -3.23 3.53", "H -2.37 -1.74 3.57", "C 1.56 -2.32 2.86", "H 1.79 -2.93 3.74", "H 2.45 -1.72 2.64", "H 1.42 -3.01 2.02", "C 0.22 -0.78 5.03", "H 1.20 -0.37 5.27", "H 0.09 -1.68 5.64", "H -0.53 -0.06 5.37", "C -1.25 0.97 2.61", "N -0.02 0.24 2.23", "C 1.13 1.10 2.62", "H -2.14 0.40 2.30", "H -1.28 1.94 2.10", "H -1.28 1.14 3.69", "H 2.08 0.60 2.39", "H 1.08 1.33 3.69", "H 1.09 2.04 2.06"], "nearest_atoms_of_the_slab": ["Pt 0.00 0.00 0.00", "Pt -1.41 -2.41 -0.25", "Pt 1.40 -2.41 -0.26", "Pt 1.40 2.45 -0.27", "Pt -1.40 2.45 -0.27", "Pt -2.81 0.01 -0.26", "Pt 2.80 0.01 -0.25", "Pt 2.77 -4.79 -0.25", "Pt 0.00 -4.80 -0.25", "Pt -4.17 -2.39 -0.24", "Pt -2.78 -4.79 -0.25", "Pt 4.17 -2.39 -0.24", "Pt -4.17 2.42 -0.24", "Pt 0.00 4.83 -0.24", "Pt 4.17 2.42 -0.24"]}}, "as_the_other_functionals_relaxed_it": {"rev-vdW-DF2": {"lattice_longer_by_percent": 0.7, "bond_from_its_N_to_Pt_ang": 2.29}, "vdW-DF2": {"lattice_longer_by_percent": 4.9, "binding": "Its N is near enough to the surface's Pt for a long or partial bond.", "distance_from_its_N_to_Pt_ang": 2.61}}, "orbital_levels_from_the_vacuum_eV": {"about": "An empty level within 1.2 eV of the vacuum is left out.", "r²SCAN+rVV10": {"free_adsorbate": {"highest_filled": -4.97}}}, "runs_below": "They are those on the slab with its adsorbate, and any that ran out of memory. The references' had like inputs, and are left out with their warnings. The first steps were stopped after six on purpose, which the DFT code can call a failure.", "run_times": ["relaxations with a learned potential, and not DFT (86 atoms): 24 s on one shared H100.", "search for poses with the learned potential PET-MAD-S 1.6.0 and D3 (86 atoms): 1,421 s on 16 vCPUs (AMD EPYC).", "r²SCAN+rVV10 first steps from several poses in the DFT code, 3 runs (86 atoms): 497 to 2,389 s each on 8 vCPUs (AMD EPYC).", "r²SCAN+rVV10 relaxation, 4 runs (86 atoms): 965 to 1,705 s each on 8 vCPUs (AMD EPYC).", "r²SCAN+rVV10 single point, 2 runs (86 atoms): 514 to 1,112 s each on 8 vCPUs (AMD EPYC).", "rev-vdW-DF2 relaxation (86 atoms): 1,071 s on 8 vCPUs (AMD EPYC).", "rev-vdW-DF2 single point (86 atoms): 169 s on 8 vCPUs (AMD EPYC).", "vdW-DF2 relaxation (86 atoms): 1,627 s on 8 vCPUs (AMD EPYC).", "vdW-DF2 single point (86 atoms): 96 s on 16 vCPUs (AMD EPYC)."]}